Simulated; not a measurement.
{"formula": "Ba2YMoO6", "space_group": "P2_1/c", "property": "a calculation that gave no result", "of": {"calculation": "magnetocrystalline anisotropy", "settings": {"functional": "r2SCAN", "self-consistent": false}}, "method": {"name": "magnetocrystalline anisotropy, for the crystal as relaxed in r²SCAN+U (U = 2.7 eV on Mo)", "program": "dft"}, "notes": ["The remaining notes are on the crystal's structure and ground state.", "The crystal's structure is within 0.1 Å of space group C2/m.", "The gap in r²SCAN+U may be too narrow, but a U on Mo or W can also open a gap in a crystal that is really a metal.", "r²SCAN+U can choose the wrong magnetic order, or give one to a crystal that really has none.", "A U can give moments to a compound with one d electron that really has none, as it does the metal SrVO₃, and VO₂, whose ions really pair."], "structure": {"cell": {"a": 5.938, "b": 5.929, "c": 10.334, "beta": 125.05}, "sites": [["Ba", "4e", 0.2504, -0.0001, 0.7501], ["Y", "2a", 0, 0, 0], ["Mo", "2d", 0.5, 0, 0.5], ["O", "4e", 0.2522, 0.2384, 0.4903], ["O", "4e", 0.2623, 0.771, 0.4912], ["O", "4e", 0.2812, -0.0005, 0.2626]], "relaxed_in": "r²SCAN+U (U = 2.7 eV on Mo)", "starting_structure": "a guess, made by putting other elements into a known structure and scaling its cell"}, "ground_state": {"method": "r²SCAN+U", "program": "dft", "energy_above_hull_meV_per_atom": 0, "magnetic_order": "ferromagnetic"}, "notes_on_the_results": {"notes": ["The anisotropy is not settled, since r²SCAN loses the gap that the crystal has in its ground state; and since the spins' response to spin–orbit coupling could not be solved in second variation. The finest k-mesh has 168 points, with a smearing of 0.1 eV."]}, "run_times": {"this_calculation": ["r²SCAN single point with force-theorem magnetic anisotropy, stopped by an error (20 atoms, 75 k-points, spin-polarised): 74 s on 16 vCPUs (Intel Xeon).", "r²SCAN single point, 2 runs (20 atoms, spin-polarised): 21 s (75 k-points) and 81 s (168 k-points) on 16 vCPUs.", "pymatgen, Ewald sums of magnetic dipoles: 1 s on 4 vCPUs (AMD EPYC).", "Together these used 47 vCPU-minutes."]}}